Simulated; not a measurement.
{"formula": "CaZnGe", "space_group": "P6_3/mmc", "property": "relaxed structure and formation energy", "method": {"name": "r²SCAN", "program": "dft", "known_error": "On alloys and other crystals with few anions or none in our tests, it missed measured formation enthalpies by 0.05 eV per atom and volumes by 1.5% on average. Its competing phases and elements may have used any of our builds. Put on one zero, their energies agreed within 0.13 meV per atom in nine of ten, but about one magnetic run in fifty ended in another state."}, "notes": ["A learned potential took the relaxation's first steps, and DFT finished it. No distortion of lower symmetry was looked for, except any that an order of spins or orbitals brings, so the crystal may be unstable against one.", "The hull is built from a list of measured and predicted phases of these elements, in the same method. Most of those were relaxed by a learned potential and then loosely by DFT, which in a few left the potential's cell as it was.", "The states at the Fermi level are averaged over about 0.1 eV.", "A label such as Ca1 counts that element's sites, in the structure's order.", "A crystal with this formula and space group has been made, but this one began from another, predicted structure, and needn't have the same arrangement of atoms.", "The formation energy is relative to fcc Ca, hcp Zn and diamond Ge."], "values": {"formation_energy_eV_per_atom": -0.596, "energy_above_hull_meV_per_atom": 28, "cohesive_energy_eV_per_atom": 3.07, "band_gap_eV": 0.0, "states_at_fermi_level_per_eV_per_atom": 0.23, "unenhanced_sommerfeld_coefficient_mJ_per_K2_per_mol_of_atoms": 0.55, "density_g_per_cm3": 4.5, "volume_Å3_per_atom": 21.92, "magnetic_order": "none", "dimensions_of_bonding": 3, "is_polar": false, "nearest_neighbours_Å": {"Zn–Ge": 2.44, "Ca–Ge": 3.21, "Ca–Zn": 3.23}, "neighbours": {"Ca1": "6 Ge at 3.21 Å and 6 Zn at 3.24 Å", "Ca2": "6 Zn at 3.23 Å and 6 Ge at 3.27 Å", "Zn": "3 Ge at 2.44 Å and 6 Ca (3 at 3.23 and 3 at 3.24 Å)", "Ge": "3 Zn at 2.44 Å and 6 Ca (3 at 3.21 and 3 at 3.27 Å)"}, "lowest_mixture_of_other_formulas": [{"formula": "Ca3Zn2Ge3", "space_group": "Cmcm", "share_of_atoms": 0.805, "formation_energy_eV_per_atom": -0.608, "structure_is_from": "Alexandria"}, {"formula": "Ca4Zn51", "space_group": "R-3", "share_of_atoms": 0.108, "formation_energy_eV_per_atom": -0.196, "structure_is_from": "the Materials Project"}, {"formula": "Ca3Zn4Ge4", "space_group": "Immm", "share_of_atoms": 0.087, "formation_energy_eV_per_atom": -0.498, "structure_is_from": "Alexandria"}], "energy_above_that_mixture_meV_per_atom": -42}, "structure": {"cell": {"a": 4.222, "c": 17.044}, "sites": [["Ca", "2a", 0, 0, 0], ["Ca", "2b", 0, 0, 0.25], ["Zn", "4f", "1/3", "2/3", 0.1254], ["Ge", "4f", "1/3", "2/3", 0.6224]], "relaxed_in": "r²SCAN", "before_relaxation": {"source": "a calculated one from the Alexandria database", "space_group": "P6_3/mmc", "cell": {"a": 4.266, "c": 17.07}, "sites": [["Ca", "2a", 0, 0, 0], ["Ca", "2b", 0, 0, 0.25], ["Zn", "4f", "1/3", "2/3", 0.126], ["Ge", "4f", "1/3", "2/3", 0.6216]]}}, "notes_on_the_results": {"notes": ["The crystal lies 28 meV per atom above another structure of this formula, one from the Materials Project in space group P6_3/mmc too but with its atoms arranged differently. That structure has a formation energy of −0.624 eV per atom and 21.6 Å³ per atom, and is listed with 6 atoms in its primitive cell. On its own mesh of k-points, that structure's gap is zero in r²SCAN.", "No lower state came from starting with parallel spins.", "Its electrons could fill whole bands, but these overlap the next by at least 1.04 eV."]}, "run_times": {"relaxation_and_ground_state": ["The learned potential PET-MAD, first guess at the structure, which DFT may not use (12 atoms): 14 s on 4 vCPUs (AMD EPYC).", "r²SCAN single point, 5 runs (12 atoms): from 16 s (162 k-points, light settings) to 40 s (162 k-points, spin-polarised, light settings) on 4 vCPUs (Intel Xeon), summing to 2.4 min.", "r²SCAN relaxation, 2 runs (12 atoms, 4 steps): 11 s (243 k-points) and 14 s (432 k-points) on 16 vCPUs (Intel Xeon).", "r²SCAN single point with band energies (12 atoms, 300 k-points, bands at 96 k-points): 15 s on 16 vCPUs (Intel Xeon).", "Together these used 21 vCPU-minutes."]}}